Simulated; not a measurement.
{"formula": "Y2PdGa", "space_group": "P2_1/m", "property": "plasma frequency and Fermi velocity", "method": {"name": "r²SCAN", "program": "The DFT code and BoltzTraP2 26.3.1", "known_error": "In our tests on 28 metals, its plasma frequencies missed the measured ones by 13% in the median and were mostly too high, most of all in the magnets Fe and FeSn, at 1.7 and 2.6 times the measured."}, "notes": ["BoltzTraP2 interpolated the bands from 2255 irreducible k-points. The sums over the Fermi surface are at 300 K, without spin–orbit coupling. The plasma frequency is Drude's, unscreened. All electrons are taken to have one mean free path λ, which isn't calculated. Correlations that make electrons heavier are left out."], "structure": {"cell": {"a": 5.924, "b": 4.481, "c": 7.485, "beta": 111.75}, "sites": [["Y", "2e", 0.1803, 0.25, 0.4142], ["Y", "2e", 0.7176, 0.25, 0.927], ["Pd", "2e", 0.1597, 0.25, 0.7946], ["Ga", "2e", 0.6208, 0.25, 0.2979]], "relaxed_in": "r²SCAN", "starting_structure": "a calculated one from the Alexandria database"}, "values": {"plasma_frequency_eV": 2.83, "rms_fermi_velocity_1e5_m_per_s": 3.34, "resistivity_times_mean_free_path_1e-16_ohm_m2": 22.2, "lowest_plasma_frequency_eV": 2.37, "highest_plasma_frequency_eV": 3.39, "resistivity_times_mean_free_path_along_best_axis_1e-16_ohm_m2": 16.6, "resistivity_times_mean_free_path_along_worst_axis_1e-16_ohm_m2": 29.5}, "ground_state": {"method": "r²SCAN", "program": "dft", "energy_above_hull_meV_per_atom": 45, "magnetic_order": "none"}, "notes_on_the_results": {"notes": ["The plasma frequency is 3.39 eV along b, 2.63 at 20° from [101] and 2.37 at 5° from [10−1], with a root mean square of 2.83. On their own k-mesh, these sums have 0.63 states per eV and atom at the Fermi level.", "The resistivity times λ is 16.6 × 10⁻¹⁶ Ω m² along b, 24.6 at 13° from the normal to the bc plane and 29.5 at 13° from c, with a harmonic mean of 22.2."]}, "run_times": {"this_property": ["r²SCAN single point with band energies, 8 runs (8 atoms, 240 k-points): from 10 s (bands at 303 k-points) to 22 s (bands at 1,128 k-points) on 16 vCPUs (AMD EPYC), summing to 2.1 min.", "BoltzTraP2, band interpolation and Boltzmann transport, 4 runs (8 atoms, 6 bands): from 2 s (126 irreducible k-points) to 21 s (2,255 irreducible k-points) on 4 vCPUs (AMD EPYC), summing to 31 s.", "Together these used 35 vCPU-minutes."]}}